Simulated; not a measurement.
{"formula": "Sr3VO6", "space_group": "Cmc2_1", "property": "effective masses", "method": {"name": "r²SCAN without spin–orbit coupling or phonons, as the bare bands' conductivity masses, averaged over each edge's carriers at 300 K", "program": "The DFT code and BoltzTraP2 26.3.1"}, "notes": ["A carrier's mass is the harmonic mean over directions.", "The distance to the next band is the least at one k-point, among the states within 0.1 eV of the edge.", "The moments are held in their order, which a real crystal may have lost at 300 K. Another order, even of nearly the same energy, can halve or double a heavy mass.", "Values are capped at 50 mₑ. A heavier mass is only rough, and the interpolation's noise can make it far too light.", "The remaining notes are on the crystal's structure and ground state.", "Where the moments lie on non-metals, the gap in r²SCAN can be far narrower than a hybrid functional's.", "r²SCAN can choose the wrong magnetic order, or give one to a crystal that really has none."], "caution": "Some of these results are doubtful; see the notes after them.", "values": {"electron_mass_mₑ": 7.1, "electron_masses_by_direction_mₑ": {"along c": 2.5, "along a": "over 50", "along b": "over 50"}, "electron_density_of_states_mass_mₑ": 11, "effective_density_of_conduction_states_at_300_K_per_cm3": 8.7e+20, "distance_to_the_next_conduction_band_of_its_spin_eV": 0.0, "hole_mass_mₑ": 19, "hole_masses_by_direction_mₑ": {"along c": 11, "along a": 17, "along b": "over 50"}, "hole_density_of_states_mass_mₑ": 9.8, "effective_density_of_valence_states_at_300_K_per_cm3": 7.6e+20, "distance_to_the_next_valence_band_of_its_spin_eV": 0.06}, "structure": {"cell": {"a": 9.894, "b": 12.389, "c": 5.439}, "sites": [["Sr", "4a", 0, 0.1039, 0], ["Sr", "8b", 0.1938, 0.3912, 0.0339], ["V", "4a", 0, 0.3047, 0.5765], ["O", "4a", 0, 0.2939, 0.2601], ["O", "4a", 0, 0.4352, 0.6798], ["O", "8b", 0.1382, 0.2445, 0.7071], ["O", "8b", 0.1626, 0.0091, 0.2682]], "relaxed_in": "r²SCAN", "starting_structure": "a calculated one from the Alexandria database"}, "ground_state": {"method": "r²SCAN", "program": "dft", "energy_above_hull_meV_per_atom": 79, "magnetic_order": "antiferromagnetic"}, "notes_on_the_results": {"notes": ["Electrons: 2.46 mₑ along c, 90 along a and 490 along b, with a harmonic mean of 7.14. Their density-of-states mass, with all bands and valleys, is 10.6 mₑ. At the edge's own wavevector, the next band of its spin lies 0.05 eV higher. Among the states within 0.1 eV of the edge, that vertical distance falls to zero.", "Holes: 10.6 mₑ along c, 16.8 along a and 170 along b, with a harmonic mean of 18.8. Their density-of-states mass, with all bands and valleys, is 9.75 mₑ. At the edge's own wavevector, the next band of its spin lies 0.11 eV lower. Among the states within 0.1 eV of the edge, that vertical distance falls to about 0.06 eV.", "The gap of these bands, 1.38 eV, is well under HSE06's, 2.32, so their edges may be other states than the real ones, or have other shapes.", "The magnetic cell is twice as large as the crystal's primitive cell. That folds the bands, so the next band can be the same one, brought from another wavevector.", "The remaining notes are on the crystal's structure and ground state.", "In its magnetic order, a distortion strains the crystal by up to 0.4% and shifts atoms by up to 0.08 Å, which is averaged out in the structure that is given."], "on_the_method": {"known_error": "We have no test on magnets or on bands as narrow as its electrons' and holes', whose masses depend strongly on the functional, and whose real carriers often hop as small polarons."}}, "run_times": {"this_property": ["r²SCAN single point with band energies, 6 runs (40 atoms, 192 k-points, spin-polarised): from 6.8 min (bands at 30 k-points) to 15 min (bands at 166 k-points) on 16 vCPUs (AMD EPYC), summing to 71 min.", "BoltzTraP2, band interpolation and Boltzmann transport (40 atoms, 20 bands, 172 irreducible k-points): 5 s on 4 vCPUs (AMD EPYC).", "Together these used 19 vCPU-hours."]}}